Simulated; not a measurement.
{"formula": "Y6Ni2Ag", "space_group": "Immm", "property": "relaxed structure and formation energy", "method": {"name": "r²SCAN", "program": "dft", "known_error": "On alloys and other crystals with few anions or none in our tests, it missed measured formation enthalpies by 0.05 eV per atom and volumes by 1.5% on average. Its competing phases and elements may have used any of our builds. Put on one zero, their energies agreed within 0.13 meV per atom in nine of ten, but about one magnetic run in fifty ended in another state."}, "notes": ["A learned potential took the relaxation's first steps, and DFT finished it. No distortion of lower symmetry was looked for, except any that an order of spins or orbitals brings, so the crystal may be unstable against one.", "The hull is built from a list of measured and predicted phases of these elements, in the same method. Most of those were relaxed by a learned potential and then loosely by DFT, which in a few left the potential's cell as it was.", "In our tests the cohesive energies of 22 transition metals missed by 0.4 eV per atom on average, and a compound carries its elements' errors in proportion.", "The states at the Fermi level are averaged over about 0.1 eV.", "A label such as Y1 counts that element's sites, in the structure's order.", "The formation energy is relative to hcp Y (ferromagnetic in r²SCAN, unlike the real metal; the moments lower that metal by about 40 meV per Y atom), ferromagnetic fcc Ni and fcc Ag.", "Our list of phases has no other structure of this formula, so none was compared."], "values": {"formation_energy_eV_per_atom": -0.24, "energy_above_hull_meV_per_atom": 13, "cohesive_energy_eV_per_atom": 4.34, "band_gap_eV": 0.0, "states_at_fermi_level_per_eV_per_atom": 1.06, "unenhanced_sommerfeld_coefficient_mJ_per_K2_per_mol_of_atoms": 2.51, "density_g_per_cm3": 5.62, "volume_Å3_per_atom": 24.9, "magnetic_order": "none", "dimensions_of_bonding": 3, "is_polar": false, "nearest_neighbours_Å": {"Ni–Ni": 2.32, "Y–Ni": 2.74, "Y–Ag": 3.0}, "neighbours": {"Y1": "2 Ni at 2.78 and 3.28 Å, 2 Ag at 3.00 and 3.19 Å and 8 Y at 3.51 to 3.57 Å", "Y2": "3 Ni (1 at 2.74 and 2 at 2.88 Å), 1 Ag at 3.38 Å and 10 Y at 3.43 to 3.67 Å", "Y3": "3 Ni (2 at 2.92 and 1 at 3.12 Å), 2 Ag at 3.17 and 3.70 Å and 9 Y at 3.46 to 3.67 Å", "Ni1": "8 Y (2 at 2.78, 4 at 2.88 and 2 at 3.12 Å), 1 Ni at 2.92 Å and 1 Ag at 3.36 Å", "Ni2": "1 Ni at 2.32 Å and 8 Y (2 at 2.74, 4 at 2.92 and 2 at 3.28 Å)", "Ag1": "12 Y (4 at 3.19, 4 at 3.38 and 4 at 3.70 Å) [icosahedron]", "Ag2": "8 Y (4 at 3.00 and 4 at 3.17 Å) and 2 Ni at 3.36 Å"}, "lowest_mixture_of_other_formulas": [{"formula": "Y4NiAg", "space_group": "F-43m", "share_of_atoms": 0.667, "formation_energy_eV_per_atom": -0.25, "structure_is_from": "Alexandria"}, {"formula": "Y3Ni", "space_group": "Pnma", "share_of_atoms": 0.222, "formation_energy_eV_per_atom": -0.206, "structure_is_from": "the Materials Project"}, {"formula": "YNi", "space_group": "Pnma", "share_of_atoms": 0.111, "formation_energy_eV_per_atom": -0.374, "structure_is_from": "the Materials Project"}], "energy_above_that_mixture_meV_per_atom": 13}, "structure": {"cell": {"a": 9.413, "b": 9.637, "c": 9.884}, "sites": [["Y", "8l", 0, 0.3065, 0.2375], ["Y", "8m", 0.1906, 0, 0.1733], ["Y", "8n", 0.2825, 0.3204, 0], ["Ni", "4g", 0, 0.1514, 0], ["Ni", "4i", 0, 0, 0.3828], ["Ag", "2b", 0, 0.5, 0.5], ["Ag", "2d", 0.5, 0, 0.5]], "relaxed_in": "r²SCAN", "before_relaxation": {"source": "a calculated one from the Alexandria database", "space_group": "Immm", "cell": {"a": 9.401, "b": 9.622, "c": 9.991}, "sites": [["Y", "8l", 0, 0.3058, 0.2371], ["Y", "8m", 0.1918, 0, 0.1747], ["Y", "8n", 0.2839, 0.3193, 0], ["Ni", "4g", 0, 0.1512, 0], ["Ni", "4i", 0, 0, 0.3808], ["Ag", "2b", 0, 0.5, 0.5], ["Ag", "2d", 0.5, 0, 0.5]]}}, "notes_on_the_results": {"notes": ["The relaxed crystal is itself among the listed phases, one from Alexandria.", "No lower state came from starting with parallel or opposed spins."]}, "run_times": {"relaxation_and_ground_state": ["The learned potential PET-OMat, first guess at the structure, which DFT may not use (18 atoms): 9 s on 4 vCPUs (AMD EPYC).", "r²SCAN single point, 2 runs (18 atoms): 19 s (72 k-points, light settings) and 57 s (3×3×3 k-mesh, spin-polarised) on 4 vCPUs (AMD EPYC).", "r²SCAN single point, 19 runs (18 atoms): from 15 s to 57 s (both of those: 72 k-points, spin-polarised, light settings) on 16 vCPUs, summing to 10 min.", "r²SCAN relaxation (18 atoms, 96 k-points, 5 steps): 17 s on 16 vCPUs (AMD EPYC).", "r²SCAN single point with band energies (18 atoms, 96 k-points, bands at 107 k-points): 27 s on 16 vCPUs (AMD EPYC).", "Together these used 3.0 vCPU-hours."]}}